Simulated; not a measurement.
{"formula": "Ta3N5", "space_group": "Cmcm", "property": "Seebeck coefficient against doping and temperature", "of": {"carriers": "electrons"}, "method": {"name": "Boltzmann equation at a constant relaxation time, on HSE06's bands with spin–orbit coupling, as our own script fitted them to its levels and r²SCAN's", "program": "The DFT code and BoltzTraP2 26.3.1", "known_error": "In our only tests with gaps over 1 eV in r²SCAN, on three oxides and TiCoSb, whose gaps reach 2.2 eV, it fell short of all 14 measured coefficients, typically by a third. Our checks add no k-points between the lines that a note describes, so a value can occasionally be off by several times what they show, above all where many bands cross near an edge, as in a supercell."}, "notes": ["Each mass is that of one parabolic band with as many electrons and the same conductivity or Seebeck coefficient.", "While one sign of carrier conducts, the coefficient depends on how the relaxation time changes with energy, and not on its length. The second set of values has scattering in proportion to the density of states, which in doped crystals missed measurements by more, nearly always falling short, and sometimes had the wrong sign.", "Doping only moves the Fermi level in the static crystal's bands, which is crude at 10²¹ per cm³. Phonon drag and polarons are left out, and whether the crystal can be so doped or so heated isn't calculated.", "The remaining notes are on the crystal's structure and ground state.", "The gap in r²SCAN is typically 20 to 30% too narrow, by our tests."], "caution": "Some of these results are doubtful; see the notes after them.", "structure": {"cell": {"a": 3.873, "b": 10.261, "c": 10.296}, "sites": [["Ta", "4c", 0, 0.1968, 0.25], ["Ta", "8f", 0, 0.1333, 0.56], ["N", "4c", 0, 0.763, 0.25], ["N", "8f", 0, 0.047, 0.1188], ["N", "8f", 0, 0.3079, 0.0741]], "relaxed_in": "r²SCAN", "starting_structure": "a measured one from the Crystallography Open Database"}, "values": {"net_doping_per_cm3": [1e+18, 1e+19, 1e+20, 1e+21], "seebeck_coefficient_microvolt_per_K": {"300 K": [-473, -279, -115, -32], "600 K": [-574, -378, -194, -70], "900 K": [-638, -441, -250, -106]}, "seebeck_coefficient_with_scattering_by_density_of_states_microvolt_per_K": {"300 K": [-419, -226, -69, -12], "600 K": [-509, -313, -132, -19], "900 K": [-565, -368, -179, -35]}, "seebeck_coefficient_by_axis_microvolt_per_K": {"a": {"300 K": [-475, -280, -117, -34], "600 K": [-578, -381, -197, -69], "900 K": [-640, -443, -252, -101]}, "b": {"300 K": [-456, -262, -96, null], "600 K": [-542, -345, -159, -136], "900 K": [-624, -427, -244, -206]}, "c": {"300 K": [-470, -275, -110, -20], "600 K": [-566, -370, -185, -69], "900 K": [-630, -433, -243, -114]}}, "conductivity_over_relaxation_time_1e18_per_ohm_m_s": {"300 K": [0.059, 0.59, 5.6, 42], "600 K": [0.054, 0.54, 5.2, 40], "900 K": [0.049, 0.49, 4.8, 39]}, "conductivity_over_relaxation_time_by_axis_1e18_per_ohm_m_s": {"a": {"300 K": [0.14, 1.4, 13, 100], "600 K": [0.13, 1.3, 12, 100], "900 K": [0.12, 1.2, 11, 94]}, "b": {"300 K": [0.0071, 0.069, 0.57, null], "600 K": [0.0054, 0.053, 0.46, 2.1], "900 K": [0.0043, 0.042, 0.39, 3.1]}, "c": {"300 K": [0.033, 0.33, 3.1, 18], "600 K": [0.029, 0.29, 2.8, 18], "900 K": [0.026, 0.26, 2.4, 19]}}, "fermi_level_above_the_conduction_band_bottom_eV": {"300 K": [-0.08, -0.01, 0.08, 0.32], "600 K": [-0.21, -0.09, 0.05, 0.31], "900 K": [-0.38, -0.19, 0.0, 0.29]}, "conductivity_mass_in_electron_masses": {"300 K": [0.48, 0.48, 0.51, 0.68], "600 K": [0.52, 0.52, 0.54, 0.7], "900 K": [0.57, 0.57, 0.59, 0.73]}, "seebeck_mass_in_electron_masses": {"300 K": [0.85, 0.86, 0.92, 1.1], "600 K": [0.94, 0.94, 0.98, 1.2], "900 K": [1.0, 1.0, 1.1, 1.3]}, "highest_power_factor_over_relaxation_time_1e10_W_per_m_K2_s": {"300 K": 7.3, "600 K": 22, "900 K": 43}, "doping_at_that_power_factor_per_cm3": {"300 K": 1e+20, "600 K": 3e+20, "900 K": 1e+21}, "seebeck_coefficient_at_that_power_factor_microvolt_per_K": {"300 K": -117, "600 K": -126, "900 K": -106}, "gap_of_these_bands_eV": 2.28}, "ground_state": {"method": "r²SCAN", "program": "dft", "energy_above_hull_meV_per_atom": 0, "magnetic_order": "none"}, "notes_on_the_results": {"notes": ["The bands are r²SCAN's, corrected by a fit to HSE06's own levels at 41 k-points. Near the edges the fit misses a point that is left out of it by about 6 meV, on average.", "The bands have a gap of 2.28 eV, against a gap of 1.61 eV in r²SCAN with spin–orbit coupling.", "Within 0.3 eV of their bottom, the conduction bands have minima at the zone-boundary point k = (0, 1, 0) (one valley). Here k is in the reciprocal axes of the conventional cell. Valleys with a barrier of under 15 meV between them count as one. Where two bands cross, the interpolation can make the crossing look like a valley.", "The sums count the calculated bands' states within 1.2 eV of the band edges, with BoltzTraP2's limit on the Fermi function's argument (fd._FD_XMAX) set to 60. For the second set, our script finds the mean squared velocity at each energy in bins of 0.005 meV, on up to eight randomly shifted k-meshes.", "BoltzTraP2 interpolated the bands from 619 k-points that symmetry leaves distinct, and misses further points near the edges by about 1 meV. The crystal's lattice planes lie up to 10.3 Å apart, so each k-point near a band edge was put on a line of 12 across the zone, at right angles to those planes. As a check, the sums were repeated with lines of half as many, and with a Fourier series that is smoother from one line to the next, each time with other random shifts. That changes the given tables of Seebeck coefficients and conductivities by 4% or less, with a coefficient's size taken as at least 86 μV/K and at most 500. The values along an axis are null wherever it conducts under 2% as well as the best, since the fit's errors of a few meV can exceed the bands' own dispersion along it.", "The values without an axis are for grains of all orientations side by side. It can conduct under 5% as well along b as it does at best, so the coefficient there is of little use.", "The highest power factor is sought among the dopings of 10¹⁷ to 10²¹ per cm³ that give the coefficient the carriers' own sign, and leave the Fermi level within 0.5 eV of the gap. At 900 K it is still rising at one of those limits."]}, "run_times": {"this_property": ["r²SCAN+SOC single point with band energies, 11 runs (16 atoms, 48 k-points): from 44 s (bands at 11 k-points) to 4.2 min (bands at 91 k-points) on 16 vCPUs, summing to 20 min.", "Gaussian-process model of a hybrid's correction to the bands, 3 runs: 1 to 2 s each on 4 vCPUs (AMD EPYC), summing to 4 s.", "HSE06+SOC single point with band energies, 2 runs (16 atoms, 24 k-points, light settings): 6.1 min (bands at 12 k-points) and 19 min (bands at 18 k-points) on 16 vCPUs.", "BoltzTraP2, band interpolation and Boltzmann transport, 3 runs (16 atoms, 10 bands): from 13 s (528 irreducible k-points) to 17 s (619 irreducible k-points) on 4 vCPUs (AMD EPYC), summing to 45 s.", "BoltzTraP2, band interpolation and search for valleys (16 atoms, 10 bands, 259 irreducible k-points): 3 s on 4 vCPUs (AMD EPYC).", "Together these used 12 vCPU-hours."]}}